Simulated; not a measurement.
{"formula": "Bi2WO6", "space_group": "Pca2_1", "property": "relaxed structure and ground state", "method": {"name": "SCAN", "program": "VASP 6.6.1", "in_general": "The crystal is relaxed with density functional theory in VASP, a plane-wave PAW code, using SCAN, a meta-GGA functional, with spin. DFT starts from a learned potential's guess (PET-MAD or PET-OMat) where that lies near the starting structure, and from the starting structure too where the guess goes far. A few collinear magnetic orders are tried wherever a moment survives, and the relaxation keeps the starting symmetry unless such an order lowers it. All this is at 0 K, for perfectly ordered crystals, without zero-point energy, spin–orbit coupling, a Hubbard U or long-range dispersion forces. VASP gives the energies, forces and stresses, and our own optimiser moves the atoms and the cell, with the stress corrected for the finite cutoff.", "caveats": ["Spin–orbit coupling, which is left out, may narrow this gap. In our tests on 266 insulators with bismuth, pooled over methods from PBE and r²SCAN to hybrids and G₀W₀, it took 0.45 eV off the gap in the median, and up to 1.7."]}, "values": {"volume_Å3_per_atom": 13.74, "density_g_per_cm3": 9.37, "formation_energy_eV_per_atom": -1.744, "band_gap_eV": 2.66, "least_direct_gap_eV": 2.66, "magnetic_order": "none"}, "structure": {"cell": {"a": 5.475, "b": 16.476, "c": 5.485}, "sites": [["Bi", "4a", 0.0199, 0.077, 0], ["Bi", "4a", 0.0233, 0.5773, 0.4835], ["W", "4a", -0.0061, 0.7508, 0.0165], ["O", "4a", 0.0685, 0.1421, 0.6041], ["O", "4a", 0.078, 0.644, 0.0861], ["O", "4a", 0.2015, 0.7709, 0.7739], ["O", "4a", 0.2203, 0.2691, 0.8486], ["O", "4a", 0.2414, 0.9988, 0.2812], ["O", "4a", 0.2374, 0.4998, 0.7631]], "relaxed_in": "SCAN", "starting_structure": "a measured one from the Crystallography Open Database", "before_relaxation": {"space_group": "Pca2_1", "cell": {"a": 5.434, "b": 16.432, "c": 5.456}, "sites": [["Bi", "4a", 0.0141, 0.0747, 0], ["Bi", "4a", 0.0261, 0.5803, 0.488], ["W", "4a", 0.0016, 0.7512, 0.015], ["O", "4a", 0.045, 0.1388, 0.595], ["O", "4a", 0.071, 0.6435, 0.078], ["O", "4a", 0.205, 0.7651, 0.771], ["O", "4a", 0.212, 0.265, 0.848], ["O", "4a", 0.238, 0.999, 0.282], ["O", "4a", 0.241, 0.5032, 0.773]]}}, "measured": ["Measured at 296 K: a = 5.434 Å, b = 16.432 Å and c = 5.456 Å (Okudera et al., Acta Crystallographica B, 2018; COD 2108252). The relaxed volume is 1.6% larger. In the measured cell, the relaxed fractional coordinates put every atom within 0.15 Å of its measured place."], "notes_on_the_results": {"notes": ["Relaxed Bi₂WO₆: space group Pca2_1, 36 atoms in the primitive cell, 13.74 Å³ per atom, 9.37 g/cm³", "Neighbours: Bi1 has 6 O at 2.19 to 2.56 Å. Bi2 has 7 O (6 at 2.19 to 2.53 and 1 at 2.95 Å) [2 more O at 3.50 to 3.52 Å]. W has 6 O (4 at 1.78 to 1.86 and 2 at 2.19 to 2.21 Å) [WO₆ octahedron, uneven bonds, angles 80 to 101°]. O1 and O2 have 1 W at 1.86 Å and 2 Bi at 2.44 to 2.56 Å. O3 has 2 W at 1.78 and 2.21 Å (159° apart). O4 has 2 W at 1.79 and 2.19 Å (148° apart) and 1 Bi at 2.95 Å. O5 and O6 have 4 Bi at 2.19 to 2.53 Å. The shortest Bi–Bi distance is 3.70 Å, W–W 3.83 Å and Bi–W 3.84 Å.", "DFT ends in this structure both from the starting structure and from a learned potential's guess.", "Formation energy: −1.744 eV per atom, from rhombohedral Bi (space group R-3m), bcc W (space group Im-3m) and O₂ molecules.", "Magnetism: no moments survive from a start with parallel spins.", "Band gap (SCAN): 2.66 eV, direct, at a point near k = (0.07, 0, 0). Spin–orbit coupling, which is left out, may narrow this gap. In our tests on 266 insulators with bismuth, pooled over methods from PBE and r²SCAN to hybrids and G₀W₀, it took 0.45 eV off the gap in the median, and up to 1.7. Here k is in the reciprocal axes of the conventional cell."]}, "run_times": {"this_calculation": ["The learned potential PET-MAD, first guess at the structure, which DFT may not use (36 atoms): 10 s on 4 vCPUs (AMD EPYC).", "VASP, SCAN single point, 2 runs (36 atoms, 12 k-points, spin-polarised, light settings): 26 min to 3.0 h each on 4 vCPUs (Intel Xeon).", "VASP, SCAN single point (36 atoms, 50 k-points): 8.3 min on 16 vCPUs (Intel Xeon).", "The learned potential PET-OMat, finite-difference Hessian to precondition DFT's relaxation, 2 runs (36 atoms): 14 to 18 s each on 4 vCPUs (AMD EPYC).", "VASP, SCAN relaxation, 2 runs (36 atoms): 68 min (9 k-points, 19 steps) and 80 min (12 k-points, 17 steps) on 16 vCPUs (AMD EPYC).", "VASP, SCAN single point with band energies (36 atoms, 18 k-points, bands at 58 k-points): 44 min on 16 vCPUs (AMD EPYC).", "Together these used 67 vCPU-hours."]}}